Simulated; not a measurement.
{"formula": "Bi2O3", "space_group": "P2_1/c", "property": "the cohesive energy", "method": {"name": "diffusion Monte Carlo on cohesion, starting from the crystal as relaxed in r²SCAN", "program": "QMCPACK 4.4.0; Quantum ESPRESSO 7.5", "as_run": ["QMCPACK calculated the energy by diffusion Monte Carlo, with the nodes of LDA's orbitals, for the structure that r²SCAN relaxed, and moved no atom."], "by_quantity": ["cohesive energy: diffusion Monte Carlo"], "in_general": "Fixed-node diffusion Monte Carlo on LDA's orbitals with ccECP pseudopotentials, extrapolated from two supercells and two time steps, without vibrations or spin–orbit coupling. In our tests this set-up missed twelve simple crystals' measurements without zero-point energy (Goldzak et al., 2022) by 0.05 eV per atom on average and 0.12 at most. r²SCAN's average was 0.06. This set-up missed some compounds of Ti or later groups' metals by up to 0.8. Quantum ESPRESSO gives the crystal's orbitals and size corrections, and QMCPACK its energy. The free atoms are QMCPACK's on PySCF's orbitals, or PySCF's alone for H, Li, Be, Na and Mg. Our own scripts extrapolate the energies.", "caveats": ["In our tests, compounds of Ga, Ge, In, Sn, Pb and Bi, whose pseudopotentials have the outer d shell in the core, were bound from 0.5 eV too strongly to 1.2 too weakly for each such atom, so the cohesive energy of Bi₂O₃ may be off by up to 0.48 eV per atom, beyond its error.", "Spin–orbit coupling, which is left out, lowers the free atoms by about 0.37 eV per atom, by measured or calculated levels, so the cohesive energy of Bi₂O₃ is too high by up to about that much, here and in a functional alike.", "The error is that of the walks' statistics and of the extrapolation from two supercells to an endless crystal, with an allowance for the fixed nodes and the pseudopotentials. That allowance, 0.06 eV per atom, mostly cancels between two forms of one formula. But a run scatters by about 0.02, or about its statistical error where that is larger, and such scatter doesn't cancel."]}, "notes": ["QMCPACK calculated the energy by diffusion Monte Carlo, with the nodes of LDA's orbitals, for the structure that r²SCAN relaxed, and moved no atom.", "The error is that of the walks' statistics and of the extrapolation from two supercells to an endless crystal, with an allowance for the fixed nodes and the pseudopotentials. That allowance, 0.06 eV per atom, mostly cancels between two forms of one formula. But a run scatters by about 0.02, or about its statistical error where that is larger, and such scatter doesn't cancel. The statistical error is a chosen aim, which longer walks would lower."], "caution": "Some of these results are doubtful; see the notes after them.", "structure": {"cell": {"a": 5.87, "b": 8.222, "c": 7.514, "beta": 112.94}, "sites": [["Bi", "4e", 0.0239, 0.1821, 0.3623], ["Bi", "4e", 0.4589, 0.5419, 0.723], ["O", "4e", 0.232, 0.5288, 0.9911], ["O", "4e", 0.2652, 0.5478, 0.3731], ["O", "4e", 0.277, 0.1963, 0.2084]], "relaxed_in": "r²SCAN", "starting_structure": "a measured one from the Crystallography Open Database"}, "values": {"cohesive_energy_by_diffusion_Monte_Carlo_in_eV_per_atom": 3.82, "correction_by_diffusion_Monte_Carlo_to_the_cohesive_energy_in_eV_per_atom": null}, "notes_on_the_results": {"notes": ["Cohesive energy by diffusion Monte Carlo: 3.82 ± 0.08 eV per atom, from free atoms with the same pseudopotentials, without zero-point motion.", "r²SCAN itself gives 3.90 eV per atom. The difference, −0.08, doesn't count as a correction, since this set-up may have a larger error for such a compound.", "The walks were in supercells of 20 and 60 atoms at a time step of 0.025 Ha⁻¹, and in the smaller at 0.05 too. Their cohesive energies were first corrected in LDA, by +0.103 and +0.002 eV per atom for their k-points, and by −0.311 and −0.104 for their size, after Kwee, Zhang and Krakauer (2008). The extrapolation to an endless crystal then changes the larger's by +0.029, and that to no time step by −0.086. The walks' statistics alone give an error of 0.035. In our tests, compounds of Ga, Ge, In, Sn, Pb and Bi, whose pseudopotentials have the outer d shell in the core, were bound from 0.5 eV too strongly to 1.2 too weakly for each such atom, so the cohesive energy of Bi₂O₃ may be off by up to 0.48 eV per atom, beyond its error. Spin–orbit coupling, which is left out, lowers the free atoms by about 0.37 eV per atom, by measured or calculated levels, so the cohesive energy of Bi₂O₃ is too high by up to about that much, here and in a functional alike."], "on_the_method": {"uncertainty_of_the_calculation": {"cohesive energy": "0.08 eV per atom"}}}, "run_times": {"this_calculation": ["Quantum ESPRESSO, LDA ground states without and with the KZK finite-size correction (20 atoms, 4×4×4 k-mesh, 420 Ry cutoff): 94 min on 32 vCPUs (Intel Xeon)."]}}